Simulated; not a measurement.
{"fragment": "HCO", "formula": "CHO", "covered_by": "CH2CHCH2*, 3 in the cell, or 2.9 a nm²", "face": "Ir(111)", "about": "Part of a network of reactions for the thermal atomic layer deposition of Ir on itself. The slab was cut from the crystal at rev-vdW-DF2's lattice (a = 3.859 Å), and is 11.1 Å thick, with its lowest 67% of atoms held. In rev-vdW-DF2's tests of this slab with Cl, CO and an adatom, a finer k-mesh than the energies' moved an energy of adsorption by up to 0.02 eV (1.0%), a wider cell (where the site was the same) by 0.05 eV (2.3%), and more held layers by 0.06 eV (2.9%), where the percentages are of those energies' mean size.", "method": "Plane-wave PAW DFT in our DFT code. rev-vdW-DF2 made the structures and vibrations, from starts that learned potentials proposed, and r²SCAN+rVV10, optB88-vdW and RPBE are single points on those structures. optB88-vdW is close kin to rev-vdW-DF2, so their agreement shows little. RPBE has no dispersion, so it binds large fragments too weakly, to the slab and to each other. A star marks what is adsorbed. Energies are electronic, with no zero-point energy unless they say so. PET-MAD ran with D3 dispersion. The slab is Ir96, with its lowest 64 atoms held, in a cell of 1.03 nm² by 27.5 Å, with a dipole correction. Its k-mesh is 2×2 shifted for structures and 3×3 shifted for energies, which are extrapolated from a Gaussian smearing of 0.2 eV. Each energy had a search for lower electronic states. rev-vdW-DF2's also tested for a magnet, and the other methods have spin only where it found one. In a bond or a structure the slab's atoms are marked (s) and the layer's (l), and z is from the slab's highest atom under the layer alone. Atoms count as bonded within 1.22 times the sum of their covalent radii plus 0.1 Å, and hollows of different stacking aren't told apart. Wavenumbers are with the slab held still, so by the reduced mass the stretch of a bond to one of its atoms is too low, by up to about half where that atom is much the lighter. The layer is held still too, so the stretch of a heavy atom's bond to one of its light atoms can be several times too low. The layer's copies are spectators, and whatever the equation names is added to them. Every structure has that same count, which stay whole on the slab but are arranged anew, and its energy is taken against the layer alone, as its own search arranged it, which needn't be the lowest way. What is added can squeeze the spectators into the rest of a small cell, which can cost more than on a wide face at this coverage. Only a metal atom that is added, bare or in a complex, may bond to spectators, and not if one of its ligands is their like. Any other bond to one counts as another species, and so as another step. Whether such a layer would form, or last at a process's temperature, isn't tested here.", "the_layer_alone_in_rev-vdW-DF2": {"copies_by_their_bonds": {"C to 1 Ir (×3)": 3}}, "known_errors": ["Against 9 binding energies of H, O and small molecules on Ru, Rh and Ir, derived from measurements, the mean absolute error was 0.33 eV (29% of the mean size) in rev-vdW-DF2, 0.49 (43%) in r²SCAN+rVV10, 0.33 (29%) in optB88-vdW and 0.29 (25%) in RPBE. In rev-vdW-DF2, all of them were too strong. RPBE's error is mostly that of NH₃ and two alkanes, which it binds too weakly or not at all. In rev-vdW-DF2, 7 differences between them of over 0.2 eV (0.61 on average) were 25% off, and 100% had the right sign. So rev-vdW-DF2 missed our pass mark (0.2 eV and 25%, with differences under 50% off and 85% right in sign). Trends between faces are barely tested. No measured case had a halogen, a precursor or a large ligand, or was on Mo or a compound.", "That check is of clean faces. Among spectators only two values were checked, water's binding among O on Ru and CO's barrier to burning among O on Rh (with 0.44 of a layer, against the measured 0.5), and the mean absolute error was 0.18 eV (20% of the mean size) in rev-vdW-DF2, 0.33 (37%) in r²SCAN+rVV10, 0.18 (21%) in optB88-vdW and 0.27 (30%) in RPBE. These are too few for a pass.", "A lower arrangement may exist. A fragment that is no step's reactant has seldom had such a start.", "Of 161 random states and tops on covered faces, a search twice as long from another seed found one lower by over 0.1 eV for 29 (18%), by 1.12 eV at most, and only a higher one for 25. It found one for 1 of the 2 that had none.", "In 14 random cases with no spin in the narrower cells, VASP's r²SCAN+rVV10 gave the saddles' heights over their two ends within 0.008 eV of this program's on average (1.0% of their mean size), and 0.04 eV at worst."], "search": "The learned potential PET-MAD relaxed 72 starts, and then 48 changes to the lowest. Some were set aside, as it broke up (9 starts); it bonded to a spectator (7 starts). Another learned potential relaxed the lowest again. DFT relaxed 5 of the proposed structures.", "reaction": "CH4(g) + H2O(g) → HCO* + 2.5 H2(g)", "its_energy_eV": {"covered": {"rev-vdW-DF2": 1.17, "r²SCAN+rVV10": 1.23, "optB88-vdW": 1.16, "RPBE": 2.17, "range": "1.01 eV, 71% of their mean size (0.07 eV without RPBE)", "signs": "agree"}, "clean": {"rev-vdW-DF2": 1.14, "r²SCAN+rVV10": 1.19, "optB88-vdW": 1.09, "RPBE": 1.79}}, "rise_from_the_clean_face_eV": {"rev-vdW-DF2": 0.03, "r²SCAN+rVV10": 0.04, "optB88-vdW": 0.07, "RPBE": 0.38, "range": "0.35 eV, 269% of their mean size (0.04 eV without RPBE)", "signs": "too near zero to tell"}, "in_rev-vdW-DF2": {"bonded": "C to 1 Ir; O to 1 Ir", "bonded_on_the_clean_face": "C to 1 Ir; O to 1 Ir", "bonds_to_the_slab_Å": {"C1–Ir(s)": [1.94], "O3–Ir(s)": [2.2]}, "own_bonds_Å": {"C1–H2": 1.11, "C1–O3": 1.27}, "bader_charge_e": -0.35, "bader_charges_e": {"C1": 0.65, "H2": 0.05, "O3": -1.05}, "work_function_eV": {"the_layer_alone": 4.14, "with_it": 4.22}, "wavenumbers_cm-1": "129 214 265 388 639 801 1214 1341 2840", "to_the_nearest_spectators_Å": ["O3–H(l) 2.43", "H2–H(l) 2.47", "H2–H(l) 2.68"], "structure_Å": "C1 0.00 0.00 1.72; H2 0.25 -0.55 2.66; O3 -0.61 1.10 1.89; Ir(s) 0.44 -0.63 -0.06; Ir(s) -0.92 1.70 -0.20; H(l) -0.15 3.44 2.38; H(l) 0.41 -2.97 2.21; H(l) 2.85 -1.16 2.46"}, "run_times": ["a search for a fragment's layers with the learned potential PET-MAD (152 atoms): 3,305 s on 16 vCPUs (AMD EPYC).", "anneals by molecular dynamics, and relaxations with a learned potential, and not DFT (120 atoms): 92 s on one shared H100.", "relaxations with a learned potential, and not DFT, 2 runs (120 to 123 atoms): 1 to 2 s each on one shared H100.", "rev-vdW-DF2 relaxation of a slab in our DFT code, 10 runs (120 to 123 atoms): 120 to 321 s each on 16 vCPUs (AMD EPYC, Intel Xeon).", "rev-vdW-DF2 single point on a slab in our DFT code, with a search for lower electronic states, 5 runs (120 to 123 atoms): 62 to 639 s each on 16 vCPUs (AMD EPYC).", "a search for a fragment's poses with the learned potential PET-MAD (99 atoms): 181 s on 16 vCPUs (AMD EPYC).", "a search for a fragment's poses among spectators with the learned potential PET-MAD (123 atoms): 448 s on 16 vCPUs (AMD EPYC).", "r²SCAN+rVV10 single point on a slab in our DFT code, with a search for lower electronic states, 2 runs (120 to 123 atoms): 332 to 475 s each on 16 vCPUs (AMD EPYC, Intel Xeon).", "optB88-vdW single point on a slab in our DFT code, with a search for lower electronic states, 2 runs (120 to 123 atoms): 81 to 101 s each on 16 vCPUs (AMD EPYC).", "RPBE single point on a slab in our DFT code, with a search for lower electronic states, 2 runs (120 to 123 atoms): 95 to 100 s each on 16 vCPUs (AMD EPYC, Intel Xeon).", "rev-vdW-DF2 force constants of an adsorbate by finite differences in our DFT code (123 atoms): 504 s on 16 vCPUs (AMD EPYC)."]}